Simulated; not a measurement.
{"formula": "Sn3TeSe8", "space_group": "R-3m", "property": "point defect", "of": {"defect": "Sn vacancy"}, "method": {"name": "r²SCAN+rVV10 supercell at one k-point, searched from several starting structures in PBEsol, corrected for its size, and set against HSE06's band edges", "program": "VASP 6.6.1, with our DFT code for the band edges and the permittivity, and pydefect 0.10.1 for the correction", "known_error": "This sort of defect wasn't checked systematically, but donors' levels deeper than 0.1 eV were 0.4 eV from measured ones on average, and anion vacancies' 0.6 eV; formation energies were 0.5 eV off for Schottky and Frenkel pairs, nearly all in halides, and a like calculation of neutral oxygen vacancies was 0.8 eV off; those tests had no host whose gap r²SCAN closes."}, "caution": "Some of these results are doubtful; see the notes after them.", "structure": {"cell": {"a": 7.705, "c": 18.905}, "sites": [["Sn", "9d", 0.5, 0, 0.5], ["Te", "3b", 0, 0, 0.5], ["Se", "6c", 0, 0, 0.2492], ["Se", "18h", 0.1618, 0.8382, 0.0815]], "relaxed_in": "r²SCAN+rVV10", "starting_structure": "a calculated one from the Alexandria database"}, "values": {"host_band_gap_eV": 0.3, "stable_charges": [2, 0], "further_charges_may_be_stable": true, "transition_levels": [{"charges": "+2/0", "above_valence_band_eV": 0.16, "below_conduction_band_eV": 0.14}], "formation_energy_with_fermi_level_at_valence_band_top_eV": {"+2": 1.05, "+1": 1.24, "0": 1.37, "-2": 2.87}, "formation_energy_with_fermi_level_in_mid_gap_eV": 1.35, "growth_for_these_energies": {"favours_the_defect": "most", "chemical_potentials_from_elements_at_0_K_eV": {"Sn": -1.33}, "in_equilibrium_with": ["the phases into which the crystal would decompose, in its place", "elemental Se", "solid SnSe₂ from the Materials Project"]}, "opposite_growth": {"chemical_potentials_from_elements_at_0_K_eV": {"Sn": -1.31}, "in_equilibrium_with": ["the phases into which the crystal would decompose, in its place", "solid SnSe₂ from the Materials Project", "solid TeSe₂ from the Materials Project", "solid Te₂Se from our own calculations"], "adds_to_formation_energy_eV": 0.02}}, "ground_state": {"method": "r²SCAN+rVV10", "program": "our DFT code", "energy_above_hull_meV_per_atom": 14, "magnetic_order": "none"}, "notes_on_the_results": {"notes": ["Charges from +2 to −4 were calculated, in a supercell of 48 atoms whose images lie 10.9 Å apart. There, at one mean-value k-point, away from Γ, VASP relaxed 58 defect structures with PBEsol, and then, with r²SCAN+rVV10, the best at each charge that the defect held. A relaxation stops, often at its first step in the second functional, once it is predicted to gain under 4 meV more in the first or 8 meV in the second, and that gain is counted. One that runs out of steps may have up to 50 meV left. The size correction (after Kumagai and Oba) uses a static permittivity of 7 to 35 by axis, from our DFT code's perturbation theory with r²SCAN. That functional gives this crystal next to no gap, so the permittivity is a rough one, from a coarse k-mesh that avoids the points of high symmetry. Of two sites it is on the one that is lowest at a charge of −4, by 0.06 eV in PBEsol. Its other charges were started only there, and on another site its levels may differ.", "Aligned by the mean electrostatic potential, HSE06's valence-band top lies 0.13 eV below r²SCAN+rVV10's, and its conduction-band bottom 0.17 eV above r²SCAN+rVV10's, whose gap is 0.01 eV with the supercell's settings. Since its bands meet or nearly do, r²SCAN+rVV10's edges needn't be the same states as HSE06's, so whatever rests on them is rough. Spin–orbit coupling is left out, and may narrow that gap by up to a few tenths of an eV. Unless it is said below, a deep level stays put while those edges move, so its depth changes by that edge's shift.", "The level (+2/0) takes more than one electron at once, but there the charge +1 lies 0.03 eV higher, so near that a negative U isn't shown. No negative state was found to be stable in the gap (though the crossing (0/−2) lies only 0.44 eV inside the conduction band).", "At a charge of 0, one Se atom nearby moves 2.4 Å, into the empty site, and then has 4 Se at 2.55 to 2.81 Å. At a charge of +2, one Se atom nearby moves 2.9 Å, into the empty site, and then has 5 Se at 2.37 to 2.77 Å.", "These energies put the crystal 14 meV per atom above its competing phases of other formulas, which is within the functional's error, so it is taken as level with them, which narrows the chemical potentials' range or fixes them.", "At a charge of −2 or above, the vacancy's holes can bond the anions around it in many ways. So further starting structures brought those anions together, or moved one towards the empty site. The most promising new structures, if any, were also relaxed in r²SCAN+rVV10, and count where it finds them clearly lower. A still lower one isn't ruled out. That near the valence-band top, and at so high a charge, (+2/0) may not lie in the gap at all, given the error of the correction for the cell's size.", "With the Fermi level at the valence-band top, the formation energy is 2.72 eV at a charge of −1, 3.97 eV at −3 and 4.58 eV at −4. By these runs those charges are never stable, and in a larger cell the defect may not keep them.", "At a charge of 0 and +2 it has in effect become Se on Sn's site beside a vacancy of Se. No barrier to that change was calculated, so a plain vacancy may persist, with other levels. Only the nearest neighbours are listed, so longer bonds may be left out.", "The remaining notes are on the crystal's structure and ground state.", "The crystal's relaxation began in space group C2/m with 12 atoms in the primitive cell, and ended within 0.03 Å of the higher symmetry of space group R-3m.", "The ground state's bands, in r²SCAN+rVV10, touch or overlap only slightly, and that functional can close a real gap."]}, "run_times": {"this_property": ["Our DFT code, r²SCAN single point, 2 runs (12 atoms): 13 s (3×3×3 k-mesh) and 33 s (5×5×5 k-mesh) on 4 vCPUs (Intel Xeon).", "Our DFT code, r²SCAN single point (12 atoms, 300 k-points): 24 s on 16 vCPUs (Intel Xeon).", "Our DFT code, r²SCAN single point with band energies, 3 runs (12 atoms, 5×5×5 k-mesh): from 11 s (bands at 30 k-points) to 26 s (bands at 240 k-points) on 16 vCPUs (Intel Xeon), summing to 50 s.", "Our DFT code, r²SCAN single point with band energies (12 atoms, 4×4×4 k-mesh, bands at 4 k-points): 20 s on 4 vCPUs (Intel Xeon).", "Our DFT code, HSE06 single point with band energies (12 atoms, 48 k-points, bands at 2 k-points): 3.5 min on 16 vCPUs (Intel Xeon).", "Our DFT code, r²SCAN DFPT permittivity and Born charges with their ground state (12 atoms, 3×3×3 k-mesh): 4.4 min on 16 vCPUs (Intel Xeon).", "Our DFT code, r²SCAN DFPT Γ-point phonons with their ground state (12 atoms, 3×3×3 k-mesh): 14 min on 16 vCPUs (Intel Xeon).", "pydefect, finite-size charge corrections, 52 runs: 2 to 4 s each on 4 vCPUs, summing to 2.0 min.", "Its runs, timed or not, include those on the perfect crystal, and any on an element, but not those behind its hull of competing phases."]}}